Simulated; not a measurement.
{"formula": "Rb6VCl8", "space_group": "Fm-3m", "property": "orbital make-up of the electronic states", "method": {"name": "r²SCAN+U+rVV10 (U = 1 eV on V), with Löwdin's projections of the states", "program": "our DFT code", "known_error": "In our tests on eleven compounds of Cr to Ni, VASP's U, which acts on other orbitals than our DFT code's, gave the d states 1 to 9 points more of the valence edge, in one made the lowest empty state another band's, and moved the d states' centre up by up to 0.4 eV and the anion's p down by up to 0.6 in the five where those were compared, while another choice of orbitals often changes a share by 10 to 60% of itself."}, "notes": ["Our DFT code projects the states on free atoms' orbitals, made orthogonal by Löwdin's method, and our own script averages over energy, so counts and shares are approximate.", "A shell's centre is the mean energy of the middle 80% of its filled states, over all its element's atoms, and its marks are the means around their 10% and 90% points. Its count includes its share of the bonds, so a formally empty shell has one too.", "Energies are from the valence-band top, and states are counted down to −17 eV. A shell may have gaps between its marks, so its centre is a mean and needn't be a level. Weight in a distant band can pull a mark far out, and the centre too.", "The U lowers the filled states of the shell that it acts on and raises the empty ones, so these figures depend on its size.", "The shares of the highest filled and the lowest empty state are means over any states that are degenerate with them. Those within 0.3 eV can differ, since a flatter band nearby can outweigh that state.", "These states are calculated without spin–orbit coupling, which would split Rb 4p.", "The remaining notes are on the crystal's structure and ground state.", "In our tests on five chlorides and bromides, the gap in r²SCAN with a U was up to 1.5 eV too narrow.", "r²SCAN+U+rVV10 can choose the wrong magnetic order, or give one to a crystal that really has none."], "caution": "Some of these results are doubtful; see the notes after them.", "values": {"filled_shells": {"Rb 4p": {"electrons_per_atom": 6.0, "centre_eV": -10.76, "lower_mark_eV": -10.9, "upper_mark_eV": -10.6}, "V 3d": {"electrons_per_atom": 3.6, "centre_eV": -0.7, "lower_mark_eV": -3.5, "upper_mark_eV": 0.0}, "Cl 3p": {"electrons_per_atom": 5.7, "centre_eV": -3.09, "lower_mark_eV": -3.8, "upper_mark_eV": -2.5}}, "shares_within_0.3_eV_of_the_valence_band_top_percent": {"V 3d": 88, "Cl 3p": 11, "the rest": 1}, "shares_within_0.3_eV_of_the_conduction_band_bottom_percent": {"Cl 3p": 2, "V 3d": 1, "the rest": 97}, "shares_of_the_highest_filled_state_percent": {"V 3d": 87, "Cl 3p": 12, "the rest": 1}, "shares_of_the_lowest_empty_state_percent": {"the rest": 100}, "other_spins_edge_below_the_valence_band_top_eV": 2.4, "other_spins_edge_above_the_conduction_band_bottom_eV": 0.09, "top_and_bottom_have_opposite_spins": false}, "structure": {"cell": {"a": 12.825}, "sites": [["Rb", "24d", 0, 0.25, 0.25], ["V", "4a", 0, 0, 0], ["Cl", "8c", 0.25, 0.25, 0.25], ["Cl", "24e", 0.1997, 0, 0]], "relaxed_in": "r²SCAN+U+rVV10 (U = 1 eV on V)", "starting_structure": "a guess, made by putting other elements into another crystal's structure, and relaxing or resizing it with learned potentials"}, "ground_state": {"method": "r²SCAN+U+rVV10", "program": "our DFT code", "energy_above_hull_meV_per_atom": 42, "magnetic_order": "ferromagnetic", "kind_of_order_is_decided_in_this_method": false}, "notes_on_the_results": {"notes": ["The highest energy at which Rb 4p holds most of the states is −10.61 eV, and the next band begins 6.00 eV above that.", "The rest of the states lies in shells that aren't named, such as most elements' outer s, or in no orbital, as between the atoms. At the conduction-band bottom it is so large that the named shells are a poor description. Most metals' empty p shells aren't projected on, so their neighbours' counts and shares take in part of that weight.", "The remaining notes are on the crystal's structure and ground state.", "The magnetic order is undecided, since the lowest states are too close to rank with confidence. The spins lie 9.1 Å or more apart and hardly couple, so they would be paramagnetic at all but the lowest temperatures."]}, "run_times": {"this_property": ["Our DFT code, r²SCAN+U+rVV10 single point with density of states (15 atoms, 4×4×4 k-mesh, 8×8×8 k-mesh for the density of states, spin-polarised): 20 s on 16 vCPUs (AMD EPYC)."]}}